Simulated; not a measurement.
{"formula": "Si", "space_group": "Fd-3m", "property": "lattice thermal conductivity", "of": {"temperature_K": 300}, "method": {"name": "the phonons' Boltzmann equation with three-phonon, four-phonon and isotope scattering, and wave-like tunnelling between branches, on forces from r²SCAN", "program": "The DFT code, phono3py 4.13 and FourPhonon 1.3, with our own scripts for the force constants", "known_error": "In our test of r²SCAN near 300 K on 44 crystals that are bonded in three dimensions, it lay typically 13% above single crystals' measured values and 50% above polycrystals', and one in ten was off by a factor of 2."}, "notes": ["The conductivity is a mean over directions, for the perfect lattice as it is at 0 K, whether or not that survives to this temperature.", "The force constants were fitted to the forces in 72 randomly displaced supercells.", "The strongest bonds set the cubic forces' share, which says little of a loosely held atom.", "The carriers' medians are weighted by the heat that each mode carries, and that of the free path needn't be the product of the other two. These medians follow whichever modes still carry the heat, so more scattering can raise them.", "Branches are counted from the lowest at each wavevector.", "The phonons' mesh has 9,261 wavevectors, and a listed mode's share of the heat is that of all its equivalent wavevectors together. The modes nearest Γ also stand for the longer waves that the mesh misses, so their shares, and those of the lowest frequencies, depend on the mesh.", "Tunnelling between branches is in the conductivity, and is left out of the shares of the heat and of the medians. Tunnelling isn't calculated again for any figure in grains, with one isotope or without four-phonon scattering.", "The grains' walls are taken to scatter every phonon.", "Wavevectors q are in the reciprocal axes of the conventional cell."], "values": {"conductivity_W_per_m_K": 160, "isotopically_pure_conductivity_W_per_m_K": 170, "conductivity_in_100_nm_grains_W_per_m_K": 45, "lattice_thermal_diffusivity_mm2_per_s": 98, "isochoric_heat_capacity_MJ_per_m3_K": 1.63, "heat_carriers": {"median_free_path_nm": 440, "median_speed_km_per_s": 4.8, "median_lifetime_ps": 83, "percent_of_heat_capacity_that_carries_half_the_heat": 1.4}, "frequency_below_which_heat_is_carried_cm-1": {"50%": 98, "90%": 223}, "percent_of_heat_by_frequency_cm-1": {"0 to 50": 31, "50 to 100": 21, "100 to 150": 17, "150 to 200": 17, "200 to 250": 7, "250 to 300": 2, "300 to 350": 1, "over 350": 5}, "percent_of_heat_by_branch": {"1": 33, "2": 33, "3": 31, "4": 3, "5": 0, "6": 0}, "modes_that_carry_the_most_heat": [{"branch": 3, "at": "q = (2/21, 0, 0)", "equivalent_wavevectors": 6, "frequency_cm-1": 49, "speed_km_per_s": 8.4, "lifetime_ps": 1100, "percent_of_heat": 5.7}, {"branch": 3, "at": "q = (1/21, 1/21, 1/21)", "equivalent_wavevectors": 8, "frequency_cm-1": 48, "speed_km_per_s": 9.4, "lifetime_ps": 500, "percent_of_heat": 4.5}, {"branch": 1, "at": "q = (1/21, 1/21, 1/21)", "equivalent_wavevectors": 8, "frequency_cm-1": 25, "speed_km_per_s": 4.8, "lifetime_ps": 1900, "percent_of_heat": 4.4}, {"branch": 2, "at": "q = (1/21, 1/21, 1/21)", "equivalent_wavevectors": 8, "frequency_cm-1": 25, "speed_km_per_s": 4.8, "lifetime_ps": 1900, "percent_of_heat": 4.4}, {"branch": 1, "at": "q = (2/21, 2/21, 0)", "equivalent_wavevectors": 12, "frequency_cm-1": 37, "speed_km_per_s": 4.5, "lifetime_ps": 1800, "percent_of_heat": 4.1}, {"branch": 1, "at": "q = (1/7, 1/21, 1/21)", "equivalent_wavevectors": 24, "frequency_cm-1": 50, "speed_km_per_s": 5.4, "lifetime_ps": 360, "percent_of_heat": 2.3}, {"branch": 3, "at": "q = (1/7, 1/21, 1/21)", "equivalent_wavevectors": 24, "frequency_cm-1": 86, "speed_km_per_s": 8.7, "lifetime_ps": 140, "percent_of_heat": 2.2}, {"branch": 1, "at": "q = (1/7, 1/7, 1/21)", "equivalent_wavevectors": 24, "frequency_cm-1": 57, "speed_km_per_s": 4.2, "lifetime_ps": 590, "percent_of_heat": 2.0}], "heat_capacity_weighted_anharmonic_linewidth_percent_of_frequency": 0.28, "cubic_forces_at_classical_thermal_displacements_percent_of_harmonic": 14, "four_phonon_percent_of_heat_carrying_phonons_scattering": 7, "tunnelling_percent_of_conductivity": 1}, "measured": ["The measured thermal conductivity of the lattice is about 144 W/(m K), at room temperature (quoted by Ci et al., Physical Review Letters, 2022).", "Defects scatter too, so a real sample's value tends to lie below a perfect crystal's.", "Measured: thermal conductivity 149 W/(m K) (from heat flux at 100 K/cm gradient).", "Measured: thermal conductivity 150 W/(m K) (bulk)."], "structure": {"origin_choice": 2, "cell": {"a": 5.444}, "sites": [["Si", "8a", 0.125, 0.125, 0.125]], "relaxed_in": "r²SCAN", "starting_structure": "a measured one from the Crystallography Open Database"}, "ground_state": {"method": "r²SCAN", "program": "dft", "energy_above_hull_meV_per_atom": 0, "magnetic_order": "none"}, "notes_on_the_results": {"notes": ["The conductivity would be 8% higher without four-phonon scattering, and 2% lower in the relaxation-time approximation.", "Our own correction for the longest sound waves, which phono3py's mesh samples poorly, gives 11% of the conductivity.", "A separate calculation of its harmonic spectrum, by frozen waves, found no imaginary mode at its own wavevectors.", "The remaining notes are on the crystal's structure and ground state.", "At its size, the gap in r²SCAN is typically 20 to 40% too narrow, by our tests, and can be under half the real one."]}, "run_times": {"this_property": ["Drawing of randomly displaced supercells: 1 s on 4 vCPUs (AMD EPYC).", "r²SCAN single point, 70 runs: from 4 s (18 atoms, 12 k-points) to 26 s (32 atoms, 12 k-points) on 4 vCPUs, summing to 13 min.", "r²SCAN single point, 6 runs: from 6 s (32 atoms, 15 k-points) to 15 s (30 atoms, 32 k-points) on 16 vCPUs, summing to 69 s.", "phono3py and FourPhonon, phonon Boltzmann transport with three-phonon scattering and randomly sampled four-phonon processes, after a fit of force constants to given forces (2 atoms, 9,261 three-phonon q-points): 1.8 min on 16 vCPUs (AMD EPYC).", "Together these used 99 vCPU-minutes."]}}